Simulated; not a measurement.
{"material": "amorphous Ta₆₀Zr₃₂Ba₈ oxide", "nominal_atomic_percent": {"Ba": 2.48, "O": 68.94, "Ta": 18.63, "Zr": 9.94}, "how_its_cells_were_made": "The learned potential PET-MAD-S 1.6 cooled 6 melts of about 97 atoms (starting temperature 4200 to 4500 K) at 93 to 99 K/ps, with its pressure corrected to DFT's, to 45% of their starting temperature, and then to 300 K in a few ps. VASP, in r²SCAN+rVV10 without spin, then relaxed each glass's atoms and volume at 0 K. Springs kept the hot anions from pairing. So fast a quench leaves more disorder than a real glass has, and the composition may really crystallise or unmix.", "cell": "Number 4 of 5. One cell's values scatter about the glass's.", "atoms_in_the_cell": {"Ba": 3, "O": 66, "Ta": 18, "Zr": 9}, "structure": {"method": "A learned potential's quench, last relaxed in r²SCAN+rVV10 by our DFT code.", "cubic_cell_side_angstrom": 11.091, "positions_angstrom": {"Ba": [[10.27, 8.6, 3.04], [0.49, 10.98, 0.25], [5.73, 8.33, 6.25]], "O": [[4.21, 8.07, 4.17], [8.6, 8.56, 9.53], [1.22, 1.33, 2.44], [8.28, 7.36, 6.98], [4.73, 1.41, 8.18], [7.01, 3.58, 3.83], [9.29, 1.7, 1.98], [10.58, 6.95, 1.0], [3.06, 7.51, 10.42], [1.84, 2.14, 9.97], [11.01, 10.25, 6.38], [6.38, 5.47, 6.65], [8.38, 4.03, 1.53], [6.24, 6.35, 4.19], [3.08, 6.87, 2.34], [8.66, 9.68, 5.62], [11.07, 3.94, 0.68], [10.25, 2.96, 9.46], [10.56, 7.37, 5.36], [3.56, 10.87, 2.77], [0.58, 8.44, 10.49], [9.2, 0.39, 9.9], [5.49, 7.47, 8.77], [1.82, 9.46, 4.35], [4.48, 2.38, 4.35], [9.17, 4.82, 6.04], [3.76, 5.33, 5.15], [2.35, 3.5, 3.05], [4.76, 8.92, 1.78], [3.94, 0.13, 10.66], [9.45, 5.77, 8.66], [10.64, 1.9, 5.18], [5.63, 2.91, 6.58], [8.05, 1.32, 4.3], [4.0, 1.85, 1.57], [4.57, 2.87, 10.08], [6.84, 6.57, 1.38], [10.96, 8.06, 8.09], [6.46, 10.18, 11.0], [4.37, 4.67, 8.3], [4.46, 4.9, 2.71], [6.82, 4.8, 9.44], [6.49, 0.94, 2.06], [10.26, 11.05, 3.73], [8.87, 5.7, 11.09], [0.67, 5.94, 10.07], [2.83, 6.66, 8.07], [5.01, 5.53, 11.08], [2.02, 10.4, 9.31], [9.24, 9.71, 0.99], [7.06, 2.01, 9.58], [2.47, 4.63, 0.01], [2.48, 9.05, 6.97], [1.35, 5.23, 5.16], [2.95, 3.02, 6.56], [1.6, 8.79, 1.75], [9.37, 6.11, 3.23], [4.88, 10.92, 5.85], [2.61, 0.61, 7.29], [6.22, 3.47, 1.11], [0.9, 5.78, 2.62], [1.13, 4.27, 8.18], [10.41, 3.77, 3.29], [8.97, 0.97, 7.24], [7.87, 3.38, 7.74], [2.49, 0.87, 4.92]], "Ta": [[0.88, 3.97, 10.0], [8.1, 5.32, 7.49], [9.26, 0.47, 5.38], [10.0, 5.15, 1.65], [3.1, 0.94, 9.22], [3.08, 1.68, 3.25], [7.06, 5.05, 0.31], [7.52, 2.42, 2.49], [4.29, 6.33, 9.39], [2.59, 5.28, 3.54], [3.1, 8.99, 2.97], [8.24, 10.01, 10.62], [5.78, 3.17, 8.54], [10.7, 1.82, 3.26], [9.77, 8.4, 6.63], [4.2, 1.48, 6.19], [8.8, 2.0, 8.79], [1.74, 10.42, 6.02]], "Zr": [[1.83, 8.38, 8.86], [2.58, 4.84, 6.92], [5.06, 10.91, 1.17], [10.04, 7.14, 10.0], [5.27, 6.88, 2.6], [4.13, 3.71, 0.74], [10.45, 5.3, 4.69], [1.57, 6.95, 0.72], [5.69, 4.54, 4.96]]}}, "density": {"method": "The volume that VASP's r²SCAN+rVV10 gave after the learned potential's quench.", "known_error": "It was 4% from the measured density (root mean square) in 45 oxide glasses and dense films.", "g_per_cm3": 6.75}, "thermal_conductivity": {"method": "Calculated by the harmonic theory of Allen and Feldman, in r²SCAN+rVV10 without spin, by our plane-wave PAW DFT code. That relaxed the cell's atoms again at its volume, to 0.003 eV/Å, and found its force constants by perturbation theory, at 500 eV and Γ. They were interpolated to 4×4×4 wavevectors, with the long-ranged forces of the Born charges. A mode's diffusivity sums its couplings to the others by the heat flux, and we gave that sum's delta function a Gaussian's standard deviation of 1.1 meV, which is four spacings of the lower half of the modes. The modes have Bose–Einstein statistics, and the structure is frozen at every temperature. Anharmonicity, the long free paths of sound waves, any electrons' heat and a film's interfaces are left out.", "known_error": "It usually reads low, and it failed its check on films. For about 55 bulk oxide glasses at room temperature, it gave a median 0.8 of the measured value, and 0.65 to 1.1 for eight in ten. About a quarter of those were measured as diffusivities, which we multiplied by our own heat capacities. For 19 oxide and nitride films the median was 0.8 too, but that range was 0.5 to 1.6, and it predicted the changes between one laboratory's films no better than assuming none. In–Zn and In–Ga–Zn oxides read 0.45 to 0.75, and no oxide of Hf or Zr could be checked. Other temperatures are nearly unchecked, and the cold values can be much lower still, as Si₃N₄'s was at 100 K.", "cautions": ["Some of these results are doubtful; see the notes after them."], "at_300_k_w_per_m_k": 0.706, "along_x_y_and_z_at_300_k_w_per_m_k": [0.694, 0.669, 0.755], "by_temperature_w_per_m_k": {"100 K": 0.37, "150 K": 0.497, "200 K": 0.59, "250 K": 0.657, "300 K": 0.706, "400 K": 0.769, "500 K": 0.805, "600 K": 0.826}, "notes_on_the_results": {"cautions": ["In this cell, some interpolated modes away from Γ are imaginary, and are left out."]}}, "dielectric_response": {"method": "Perturbation theory in r²SCAN+rVV10 by our DFT code, on a shifted 2×2×2 mesh, with the ions' part from the harmonic modes at Γ. One soft mode can dominate that part in a cell.", "known_error": "These weren't themselves checked against measurements. In 356 oxide cells both constants were a median 2% above those of a method in VASP, whose static constant erred by about 25% against measured oxides. That one was 1.6 to 1.8 times too high for five of nine films with much La or Zr, and only 0.4 to 0.6 of the four highest measured constants, those of Nb₂O₅, SrTa₂O₆, LaLuO₃ and a bismuth borate.", "electronic_dielectric_constant": 4.17, "static_dielectric_constant": 21.0, "mean_born_charges_e": {"Ba": 2.94, "O": -2.43, "Ta": 5.76, "Zr": 5.33}}, "notes_on_the_results": {"remarks": ["One melt gave no relaxation. The relaxation stalled."]}, "run_times": ["r²SCAN+rVV10 relaxation, perturbation theory with a field and Allen–Feldman sums in our DFT code (96 atoms): 649 s on 16 vCPUs (AMD EPYC)."]}